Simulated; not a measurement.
{"material": "AlN with B on 8.33% of the cation sites and La on 8.33% of the cation sites, stress-free", "series": ["AlN with 4 B on cation sites and 4 X on cation sites, in a cell of 48 formula units, stress-free: the element X changes", "AlN with n B on cation sites and n La on cation sites, in a cell of 48 formula units, stress-free: the number n changes", "AlN with 4 X on cation sites and 4 La on cation sites, in a cell of 48 formula units, stress-free: the element X changes"], "method": "Plane-wave PAW DFT in our DFT code, with static nuclei, in a neutral periodic cell of 48 formula units, Al40B4La4N48. Structures were searched with the learned potential PET-MAD, which also proposed the steps, and relaxed on r²SCAN+rVV10's forces at the k-point (¼, ¼, ¼). Values in r²SCAN, PBEsol and LDA are each relaxed again in that functional, on its own lattice, and HSE06's are single points on the r²SCAN+rVV10 structures. Energies, gaps and charges are taken on four k-points that include Γ, after a search for lower electronic states, which also tries spin in the main method, and in the others if the gap is narrow. A gap is between the last filled and the first empty level there, a defect's included. The smooth cutoff is centred at 570 eV, or 510 eV in HSE06. The cell's size and c/a are free, and it keeps its hexagonal shape. The cations are in one fixed quasi-random arrangement. Coordinations are Hoppe's effective ones, with their weighted bond lengths. The dopants' and vacancies' sites aren't searched again in the reversed state, so it can differ in energy. Uniform reversal is a climbing elastic band on which the columns of atoms along c are held in step. The atoms are otherwise free. A barrier is its top over the starting state. That top wasn't tested for a second unstable direction, so a lower way may lie beside it. The polarisation is half the charge that a reversal moves along c, by Berry phases. Those phases, and the images' and the reversed state's energies, are at (¼, ¼, ¼). The steepest slope is the field along c at which the band's own path would run downhill throughout. Nothing is relaxed in a field, so it only estimates the intrinsic coercive field. Real films switch by nuclei and moving walls, at lower fields. The free path holds no atoms, and its barrier depends on the cell's size. It was searched with PET-MAD, on which its way between the saddles rests. The other methods have only the saddle that is highest in the main one.", "known_errors": ["The checks against measurements give mean differences, for r²SCAN+rVV10 unless another method is named. Our marks were set beforehand. A value's is in brackets, and changes between compositions or stresses have to be within 50% of their size, with 80% going the right way.", "The polarisation, against the remanent one of AlScN, AlBN, AlYN, AlGdN, GaScN and ZnMgO films: 7% off on 15 values (mark 10%); the changes are 37% off; 6 of 6 go the right way. This met our marks.", "The steepest slope of a uniform reversal's energy against its polarisation, in stress-free cells, against alloy films' coercive fields: 4.0 times as large on 9 values (mark 50%). This missed our marks. In clamped AlScN it's 6 times. Films switch by nuclei and moving walls.", "That slope's relative changes, against those of coercive fields: the changes are 39% off; 12 of 14 go the right way. This met our marks.", "Barriers have no measured values. Other dopants weren't checked, nor the effects of vacancies.", "VASP's r²SCAN+rVV10 differs by 1% on 6 barriers (of 228 meV per formula unit on average).", "In undoped crystals, on 24 barriers (of 409 meV per formula unit on average), the differences from the RPA are 3% for r²SCAN+rVV10, 4% for r²SCAN, 8% for PBEsol, 4% for LDA and 2% for HSE06.", "The free path is searched twice, the second time harder, and the lower sound one is kept. ", "Our DFT code warns that the Berry phases' mesh is coarse, but 2×2×4 k-points changed 7 polarisations by 0.2% at most.", "Another quasi-random arrangement of the dopants changed 12 uniform barriers by 4% on average, and 19 meV per formula unit at most."], "starting_state": {"r²SCAN+rVV10": {"a_A": 3.166, "c_A": 4.98, "c_over_a": 1.573, "mean_u": 0.3813, "least_and_most_buckling_of_a_column_A": [0.28, 0.85], "volume_per_cation_site_A3": 21.61, "by_element": {"Al": {"coordination": 4.0, "bond_A": 1.901, "bader_charge_e": 2.49}, "B": {"coordination": 3.2, "bond_A": 1.553, "bader_charge_e": 2.22}, "La": {"coordination": 4.0, "bond_A": 2.312, "bader_charge_e": 1.8}, "N": {"coordination": 3.2, "bond_A": 1.826, "bader_charge_e": -2.41}}}, "gap_eV": {"r²SCAN+rVV10": 2.93, "HSE06": 3.76}}, "uniform_reversal": {"by the layered hexagonal structure": {"motion": "Each buckled layer flattens, and buckles the other way.", "barrier_meV_per_formula_unit": {"r²SCAN+rVV10": 300.8, "r²SCAN": 305.4, "PBEsol": 259.3, "LDA": 263.3, "HSE06": 294.7}, "polarisation_uC_per_cm2": {"r²SCAN+rVV10": 128.9, "r²SCAN": 128.5, "PBEsol": 127.8, "LDA": 129.9}, "steepest_slope_as_a_field_there_and_back_MV_per_cm": {"PBEsol": [31.1, 33.6], "LDA": [32.1, 34.7]}, "reversed_state's_energy_meV_per_formula_unit": {"r²SCAN+rVV10": -3.6, "r²SCAN": -2.9, "PBEsol": -5.1, "LDA": -6.4}, "no_field": "In r²SCAN+rVV10 and r²SCAN the band takes another way, or is too irregular for one.", "r²SCAN+rVV10": {"anions'_mean_travel_against_the_cations_A": 1.175, "effective_charge_of_an_anion_over_that_travel_e": -2.96, "images": {"charge_switched_uC_per_cm2": [0.0, -0.2, 0.0, 0.9, 8.5, 20.1, 37.1, 60.8, 89.9, 122.4, 158.7, 193.4, 220.8, 239.6, 250.9, 257.7], "energy_meV_per_formula_unit": [0.0, 11.8, 10.8, 9.6, 24.6, 75.6, 153.5, 233.5, 286.0, 300.7, 289.2, 248.9, 163.0, 74.3, 17.1, -3.6], "largest_force_left_eV_per_A": 0.08}}, "top": {"r²SCAN+rVV10": {"a_A": 3.356, "c_A": 4.317, "c_over_a": 1.286, "mean_u": 0.4936, "least_and_most_buckling_of_a_column_A": [0.0, 0.07], "volume_per_cation_site_A3": 21.06, "by_element": {"Al": {"coordination": 4.2, "bond_A": 1.933, "bader_charge_e": 2.51}, "B": {"coordination": 2.9, "bond_A": 1.534, "bader_charge_e": 2.23}, "La": {"coordination": 4.3, "bond_A": 2.312, "bader_charge_e": 1.78}, "N": {"coordination": 3.3, "bond_A": 1.851, "bader_charge_e": -2.42}}}, "gap_eV": {"r²SCAN+rVV10": 2.5, "HSE06": 3.22}}}}, "lowest_free_path_found": {"search": "PET-MAD relaxed 10 paths, towards 1 reversed state. The one that was kept, by its r²SCAN+rVV10 top, began as the route by the layered hexagonal structure, taken by single columns. It has 25 high summits in PET-MAD, of which r²SCAN+rVV10 refined 1.", "barrier_meV_per_formula_unit": {"r²SCAN+rVV10": 56.2, "r²SCAN": 53.5, "PBEsol": 52.0, "LDA": 53.7, "HSE06": 51.7}, "r²SCAN+rVV10": {"barrier_eV_per_cell": 2.7, "barrier_over_the_lowest_uniform_one": 0.19, "columns_at_the_top": {"under a fifth of the way": 15, "on their way": 1, "over four fifths of the way": 8}}, "top": {"r²SCAN+rVV10": {"a_A": 3.166, "c_A": 5.041, "c_over_a": 1.592, "mean_u": 0.4587, "least_and_most_buckling_of_a_column_A": [-0.7, 0.91], "volume_per_cation_site_A3": 21.88, "by_element": {"Al": {"coordination": 3.9, "bond_A": 1.899, "bader_charge_e": 2.49}, "B": {"coordination": 3.5, "bond_A": 1.586, "bader_charge_e": 2.21}, "La": {"coordination": 4.2, "bond_A": 2.322, "bader_charge_e": 1.81}, "N": {"coordination": 3.3, "bond_A": 1.841, "bader_charge_e": -2.41}}}, "gap_eV": {"r²SCAN+rVV10": 2.75, "HSE06": 3.54}}}, "changes": {"from": "AlN, stress-free", "the barrier to uniform reversal by the layered hexagonal structure, in meV per formula unit": {"r²SCAN+rVV10": 74.6, "r²SCAN": 70.6, "PBEsol": 64.8, "LDA": 69.2, "HSE06": 71.1, "methods_agree_on_the_sign": "yes"}, "the barrier on the lowest free path found, in meV per formula unit": {"r²SCAN+rVV10": -38.8, "r²SCAN": -37.9, "PBEsol": -40.5, "LDA": -42.3, "HSE06": -40.3, "methods_agree_on_the_sign": "yes"}, "the polarisation that reverses by the layered hexagonal structure, in μC/cm²": {"r²SCAN+rVV10": -6.1, "r²SCAN": -6.2, "PBEsol": -6.0, "LDA": -6.1, "methods_agree_on_the_sign": "yes"}}, "r²SCAN+rVV10_structure_at_the_top_by_the_layered_hexagonal_structure": {"cell_A": [[10.068, 0.0, 0.0], [0.0, 11.626, 0.0], [0.0, 0.0, 8.634]], "fractional_positions": {"Al": "0.9891 0.0015 0.9723; 0.1593 0.2477 0.9729; 0.9967 0.1609 0.2181; 0.1697 0.4060 0.2194; 0.0093 0.0059 0.4720; 0.1621 0.2387 0.4702; 0.9967 0.1617 0.7248; 0.1651 0.3964 0.7246; 0.0088 0.5106 0.9551; 0.1656 0.7566 0.9598; 0.0088 0.6822 0.2247; 0.1685 0.9306 0.2074; 0.0183 0.5061 0.4868; 0.1636 0.7801 0.4817; 0.0102 0.6757 0.7185; 0.1673 0.9340 0.7356; 0.3237 0.0116 0.9708; 0.5114 0.2109 0.9755; 0.3274 0.1642 0.2128; 0.5007 0.3854 0.1626; 0.5021 0.2257 0.4701; 0.3247 0.1659 0.7314; 0.3151 0.4930 0.9508; 0.4917 0.7585 0.9453; 0.4947 0.9373 0.2057; 0.4855 0.7907 0.4974; 0.4963 0.9420 0.7436; 0.8303 0.2352 0.9599; 0.6709 0.1493 0.2306; 0.6602 0.9979 0.4700; 0.8347 0.2408 0.4831; 0.6682 0.1553 0.7132; 0.8531 0.4164 0.7228; 0.6693 0.4961 0.9230; 0.8341 0.7622 0.9572; 0.8371 0.9236 0.2325; 0.6763 0.4597 0.5136; 0.8420 0.7648 0.4860; 0.6849 0.6745 0.7132; 0.8312 0.9257 0.7109", "B": "0.3294 0.0099 0.4778; 0.4667 0.3515 0.7905; 0.3210 0.7353 0.6987; 0.6748 0.9968 0.9722", "La": "0.3221 0.6516 0.2409; 0.3714 0.4927 0.4991; 0.8410 0.4203 0.2178; 0.6579 0.6733 0.2291", "N": "0.0009 0.0024 0.2155; 0.1583 0.2437 0.2222; 0.9963 0.1646 0.4708; 0.1628 0.4016 0.4751; 0.9975 0.0012 0.7227; 0.1587 0.2371 0.7163; 0.9988 0.1641 0.9666; 0.1498 0.4091 0.9613; 0.0440 0.5256 0.2223; 0.1533 0.7752 0.2238; 0.0057 0.6780 0.4817; 0.1896 0.9463 0.4730; 0.0203 0.5069 0.7130; 0.1745 0.7715 0.7168; 0.0022 0.6745 0.9553; 0.1567 0.9209 0.9666; 0.3287 0.0070 0.1839; 0.5046 0.2253 0.2093; 0.3294 0.1456 0.4680; 0.5325 0.3758 0.4974; 0.3291 0.0094 0.7491; 0.4972 0.2314 0.7336; 0.3263 0.1765 0.9716; 0.5375 0.3772 0.9454; 0.3399 0.4523 0.1849; 0.4769 0.7830 0.2019; 0.3280 0.7052 0.5124; 0.4619 0.9493 0.4674; 0.3522 0.4222 0.7642; 0.4540 0.7853 0.7350; 0.3211 0.6575 0.9250; 0.5359 0.9397 0.9664; 0.6672 0.9901 0.2485; 0.8293 0.2249 0.2103; 0.6718 0.1614 0.4736; 0.8522 0.4078 0.4918; 0.6641 0.9940 0.6869; 0.8304 0.2430 0.7259; 0.6756 0.1293 0.9647; 0.8435 0.4191 0.9410; 0.6308 0.4819 0.2178; 0.8567 0.7658 0.2106; 0.6549 0.7170 0.5040; 0.8490 0.9232 0.4716; 0.6983 0.5154 0.7074; 0.8472 0.7625 0.7246; 0.6598 0.6735 0.9353; 0.8097 0.9318 0.9665"}}, "run_times": ["one route's r²SCAN+rVV10 relaxations and elastic bands in our DFT code, with starts and steps from PET-MAD (96 atoms): 982 s on 8 vCPUs (AMD EPYC 9755).", "a search for paths with PET-MAD, and its r²SCAN+rVV10 saddles in our DFT code, 2 runs (96 atoms): 3,300 to 5,257 s each on 16 vCPUs (AMD EPYC 9755, Intel Xeon 6975P-C).", "r²SCAN+rVV10 single points in our DFT code, with a search for lower electronic states and Bader charges (96 atoms): 436 s on 8 vCPUs (AMD EPYC 9755).", "the phases, bands and saddle relaxed again in r²SCAN, in our DFT code, with steps from PET-MAD (96 atoms): 826 s on 8 vCPUs (AMD EPYC 9755).", "r²SCAN single points in our DFT code, with a search for lower electronic states (96 atoms): 73 s on 8 vCPUs (AMD EPYC 9755).", "the phases, bands and saddle relaxed again in PBEsol, in our DFT code, with steps from PET-MAD (96 atoms): 430 s on 8 vCPUs (AMD EPYC 9755).", "PBEsol single points in our DFT code, with a search for lower electronic states (96 atoms): 72 s on 8 vCPUs (AMD EPYC 9755).", "the phases, bands and saddle relaxed again in LDA, in our DFT code, with steps from PET-MAD (96 atoms): 546 s on 8 vCPUs (AMD EPYC 9755).", "LDA single points in our DFT code, with a search for lower electronic states (96 atoms): 54 s on 8 vCPUs (AMD EPYC 9755).", "HSE06 single points in our DFT code, with a search for lower electronic states (96 atoms): 49 s on one H100.", "r²SCAN+rVV10 single points in our DFT code, with a search for lower electronic states and Berry phases (96 atoms): 234 s on 8 vCPUs (AMD EPYC 9755).", "r²SCAN single points in our DFT code, with a search for lower electronic states and Berry phases (96 atoms): 205 s on 8 vCPUs (AMD EPYC 9755).", "PBEsol single points in our DFT code, with a search for lower electronic states and Berry phases (96 atoms): 128 s on 8 vCPUs (AMD EPYC 9755).", "LDA single points in our DFT code, with a search for lower electronic states and Berry phases (96 atoms): 90 s on 8 vCPUs (AMD EPYC 9755)."]}